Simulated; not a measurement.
{"formula": "NiTa2O6", "space_group": "P4_2/mnm", "property": "the electronic and static permittivities, Born charges and optical vibrations at Γ", "method": {"name": "the dielectric response, starting from the crystal as relaxed in r²SCAN0", "program": "our DFT code", "run_in": "r²SCAN, with HSE06's ε∞", "as_run": ["A magnet's response isn't set up here in r²SCAN0, so the crystal was relaxed again in r²SCAN. Its cell is then 1.1% larger, and its gap on the k-mesh is 2.80 eV."], "in_general": "Perturbation theory gives the electronic permittivity and, except in most magnets, the Born charges. Where it can't take the ground state's functional, another stands in. Harmonic vibrations give the ions' part. Against measurements, r²SCAN's electronic permittivity was typically 5% off (HSE06's 2%), at worst 31% high or 66% low, and the top frequency 3%. Across 120 crystals, r²SCAN's static permittivity was typically 4% off below 20, and 21% above. Our DFT code gives the electrons' response and force constants. A repeat uses VASP. Our own scripts take slopes where runs give only forces or Berry phases, impose symmetry and sum rules, find the modes, and apply Gonze and Lee's formulas."}, "notes": ["A magnet's response isn't set up here in r²SCAN0, so the crystal was relaxed again in r²SCAN. Its cell is then 1.1% larger, and its gap on the k-mesh is 2.80 eV."], "caution": "Some of these results are doubtful; see the notes after them.", "structure": {"cell": {"a": 4.701, "c": 9.088}, "sites": [["Ni", "2a", 0, 0, 0], ["Ta", "4e", 0, 0, 0.3315], ["O", "4f", 0.3106, 0.3106, 0], ["O", "8j", 0.2973, 0.2973, 0.3253]], "relaxed_in": "r²SCAN0", "starting_structure": "a measured one from the Crystallography Open Database"}, "values": {"electronic_permittivity": "4.83 (in HSE06, on the structure from r²SCAN)", "static_permittivity": 29.5, "refractive_index": "2.197 (in HSE06, on the structure from r²SCAN)", "birefringence": "0.1 (in HSE06, on the structure from r²SCAN)", "lowest_optical_vibration_at_Γ_in_cm⁻¹": "29 (in r²SCAN)", "highest_vibration_at_Γ_without_the_longitudinal_shift_in_cm⁻¹": "882 (in r²SCAN)", "highest_vibration_at_Γ_with_the_longitudinal_shift_in_cm⁻¹": 882}, "notes_on_the_results": {"notes": ["Our DFT code calculated the vibrations at Γ and the Born charges in r²SCAN, from the forces and the Berry phases with atoms moved, for the relaxed crystal, in its magnetic order and averaged over that order's domains. Perturbation theory here doesn't take that functional with spin, so the electronic permittivity is HSE06's, on the same structure. The field's k-mesh was a little too coarse. So the response is corrected by half of the change that PBEsol+U shows from that mesh to a converged one, since HSE06's electronic permittivity changed by about that share in our tests. Uncorrected, its mean is 4.78. In our tests HSE06's electronic permittivity was 5% below the measured one in MnO, and 7 to 25% below PBEsol+U's in four oxides.", "Electronic permittivity ε∞, with the ions held: 4.68 in the plane of a and b and 5.12 along c, with a mean of 4.83. Well below the gap and above the vibrations, the mean gives a refractive index of 2.197, and the birefringence is 0.100, with the higher index for a field along c.", "Born charges in e, as means over directions: Ni +2.18 (principal values +1.77, +2.31 and +2.45), Ta +7.37 (principal values +6.14, +7.91 and +8.07), O1 −2.68 (principal values −3.98, −2.85 and −1.20), O2 −2.89 (principal values −5.19, −2.23 and −1.25).", "Static permittivity, with the ions free and the cell held: 27.1 in the plane of a and b and 34.1 along c, with a mean of 29.5. Of the 24.6 that the ions add to the mean, 7.89 comes from the vibration at 279 cm⁻¹ (kinetic energy 71% O and 23% Ni), 4.51 from that at 248 cm⁻¹ (56% O, 32% Ni and 12% Ta) and 4.20 from that at 239 cm⁻¹ (44% Ni, 36% Ta and 20% O). The lowest vibration that adds 0.1 or more is at 194 cm⁻¹ (59% Ni, 25% Ta and 15% O), and adds 3.24. The polar vibrations' mean frequency, weighted by what each adds and taken over inverse squares, is 257 cm⁻¹.", "Optical vibrations at Γ, without the longitudinal shift, run from 29 to 882 cm⁻¹, and number 51. The lowest one's kinetic energy is 99% Ta, and the highest one's 99% O. With the field that a long polar wave brings, the polar vibrations reach 871 cm⁻¹ at most, so the highest frequency is still the 882 of one that isn't polar.", "For comparison, the crystal was relaxed again and calculated wholly in PBEsol, with a U of 6.2 eV on Ni. Its volume there is 0.3% larger. That gives a mean electronic permittivity of 5.66 and a static one of 30.6, with the lowest vibration at 32 cm⁻¹."], "on_the_method": {"caveats": ["Our DFT code calculated the vibrations at Γ and the Born charges in r²SCAN, from the forces and the Berry phases with atoms moved, for the relaxed crystal, in its magnetic order and averaged over that order's domains. Perturbation theory here doesn't take that functional with spin, so the electronic permittivity is HSE06's, on the same structure. The field's k-mesh was a little too coarse. So the response is corrected by half of the change that PBEsol+U shows from that mesh to a converged one, since HSE06's electronic permittivity changed by about that share in our tests. Uncorrected, its mean is 4.78. In our tests HSE06's electronic permittivity was 5% below the measured one in MnO, and 7 to 25% below PBEsol+U's in four oxides."]}}, "run_times": {"this_calculation": ["Our DFT code, r²SCAN single point (36 atoms, 24 k-points, spin-polarised): 50 s on 4 vCPUs (AMD EPYC).", "Our DFT code, r²SCAN single point (36 atoms, 90 k-points, spin-polarised): 92 s on 16 vCPUs (Intel Xeon).", "Our DFT code, r²SCAN relaxation (36 atoms, 24 k-points, spin-polarised, 6 steps): 2.2 min on 16 vCPUs (Intel Xeon).", "Our DFT code, r²SCAN single point with band energies, 3 runs (36 atoms, 90 k-points, spin-polarised): from 68 s (bands at 16 k-points) to 2.7 min (bands at 20 k-points) on 16 vCPUs, summing to 6.0 min.", "Our DFT code, r²SCAN finite-difference Γ-point phonons with their ground state (36 atoms, 32 k-points, spin-polarised): 50 min on 16 vCPUs (Intel Xeon).", "Our DFT code, r²SCAN single point with Berry-phase polarisation, 31 runs (36 atoms, 72 k-points, spin-polarised): 2.9 to 7.8 min each on 16 vCPUs, summing to 2.4 h.", "Our DFT code, HSE06 single point (36 atoms, 12 k-points, spin-polarised): 4.1 min on 16 vCPUs (AMD EPYC).", "Our DFT code, HSE06 DFPT permittivity and Born charges with their ground state (36 atoms, 12 k-points, spin-polarised): 49 min on 32 vCPUs (AMD EPYC).", "Our DFT code, PBEsol+U single point (36 atoms, 24 k-points, spin-polarised): 54 s on 4 vCPUs (Intel Xeon).", "Our DFT code, PBEsol+U single point, 2 runs (36 atoms, 90 k-points, spin-polarised): 43 to 45 s each on 16 vCPUs (Intel Xeon).", "Our DFT code, PBEsol+U single point with band energies, 4 runs (36 atoms, 90 k-points, spin-polarised): from 53 s to 1.9 min (both of those: bands at 15 k-points) on 16 vCPUs (Intel Xeon), summing to 6.3 min.", "Our DFT code, PBEsol+U DFPT permittivity and Born charges with their ground state, 2 runs (36 atoms, spin-polarised): 2.1 min (12 k-points) and 7.5 min (24 k-points, 96-point k-mesh for the field's response in a reduced basis) on 16 vCPUs.", "Our DFT code, PBEsol+U relaxation (36 atoms, 24 k-points, spin-polarised, 6 steps): 67 s on 16 vCPUs (Intel Xeon).", "Our DFT code, PBEsol+U DFPT Γ-point phonons, permittivity and Born charges with their ground state (36 atoms, 24 k-points, 96-point k-mesh for the field's response in a reduced basis, spin-polarised): 42 min on 16 vCPUs (AMD EPYC).", "Together these used 97 vCPU-hours."]}}